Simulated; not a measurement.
{"property": "XPS core-level shifts at a defect", "host": "zinc-blende GaP", "formula": "GaP", "space_group": "F-43m", "defect": "Mg on a site of Ga next to a vacancy of Ga", "symbol": "Mg_Ga–v_Ga(-2)", "charge": -2, "series": ["Core-level shifts of Mg in zinc-blende GaP", "Core-level shifts of the host's atoms around a guest on a site of Ga next to a vacancy of Ga in zinc-blende GaP"], "method": "Every value is calculated by DFT, and not measured, in the plane-wave PAW program VASP 6.6.1. The cell has 216 sites, on a lattice from r²SCAN in our DFT code, with one mean-value k-point, a cutoff of 410 eV, a finer grid for the density than usual and the PAW files Ga_GW, Mg_GW and P_GW. The Ga that gets a hole has Ga_d_GW instead, whose d shell is in the valence, both with the hole and without, but not in the relaxation or the table of atoms. The start is the lowest state of this charge in an earlier search of many sites, shapes and spins, in r²SCAN and HSE06. Its relaxation is in the meta-GGA r²SCAN, as a closed shell. That state's bonds, charges and core levels are used to choose at most three atoms, within 5.5 Å of the defect. On that structure, r²SCAN, the screened hybrid HSE06 and the GGA PBEsol give each one's binding energy as the difference of two total energies (ΔSCF), without and with a whole core hole. Its electron leaves the cell, the valence electrons relax, and the atoms and the other core electrons are held. The hole has no spin, and there is no spin–orbit coupling. Such an energy holds a constant of the PAW file, so only its shift is given, from a reference in the same supercell. Our own code aligns each cell with the perfect one by its far atoms' core levels, and takes out the potential of a charged defect's images, as Kumagai and Oba's point charges (Phys. Rev. B 89, 195205) in the crystal's calculated static permittivity. Bader charges are from critic2, with the smooth valence density summed in the whole density's basins, so they can differ from all-electron ones. The warm-ups start from neutral atoms' density, which in a charged cell draws a harmless warning from VASP's mixer (BRMIX).", "definitions": "A positive shift is to a higher binding energy. It's that between two peaks of one sample, with one Fermi level, in the limit of few defects. A defect that moves the Fermi level also moves all the peaks together, which isn't counted. A charged defect's own potential is counted, with no screening by free carriers or by a nearby defect of the other sign. The initial-state part is from the Kohn–Sham core level in the ground state, and the screening part is the rest, which is negative where the electrons screen the hole better than at the reference. The final state is the one that an SCF with a closed shell reached, and there are no satellites, widths or intensities. Few atoms lie beside a dilute defect, so a shift doesn't show that its peak could be seen. A small v is a vacancy.", "lab_check": "This method missed its lab check, whose mark was a mean miss of 25%. On 36 shifts of a host's atom with one or two known bonds changed, r²SCAN's mean miss was 0.63 eV, or 56% of the measured shifts' mean size (59% in HSE06 and 52% in PBEsol). Of the 34 that were measured at 0.3 eV or more, it gave 33 the right sign and 1 almost no shift, but it gave the smaller shift of Si–H in silicon the wrong sign. All are lines of O, C, Si, Ge or As, so no metal's line was checked, and none was measured at a lone defect in a bulk crystal. They are of the same bond at a surface, at an interface or in a film, where its strain, screening and charge differ. Our shift was too large in 13 of the 14 where our defect was charged (mostly O–H), and too small in 15 of the 22 where it was neutral. On 6 shifts between two forms of a guest, mostly in heavily doped or implanted samples, r²SCAN's mean miss was 2.55 eV (89%), with every sign right. Most of that miss is from two shifts in SiO₂ between forms of opposite charge, which it made about 2.5 times too large.", "known_error": "In our tests in r²SCAN, a cell about twice as large moved 35 shifts at 16 charged defects by a mean 0.02 eV (1.5% of their mean size) and at most 0.08, and 12 shifts at 6 neutral ones by a mean 0.04 eV (6%) and at most 0.15, at a deep defect in silicon. A cutoff of 600 eV with harder PAW files for the light elements moved 20 shifts by a mean 0.01 eV (0.7%). Like atoms' core levels in the perfect cells differ by up to 0.04 eV, and mostly by under 0.01, so a shift of under 0.1 eV means little. Searching 61 defects again, with three times the random moves, found a lower state at 7 of their 183 stable charges (4%).", "notes": ["With one k-point, atoms that should be alike beside a deep defect in silicon can differ in their places and shifts, and the most shifted of them is the one given. This host has shown the same error.", "In our test on one pair of gas molecules, the frozen core of this PAW file for Mg made the Mg 2p shift 13% larger than all-electron ΔSCF's in PySCF.", "In our tests on a few gas molecules, the frozen core of this PAW file for P made P 2p shifts about 8% larger than all-electron ΔSCF's in PySCF."], "lines": [{"line": "Mg 2p", "atom": "Mg1", "which": "the defect's own Mg", "neighbours_in_r²SCAN": "4 P at 2.47 to 2.69 Å", "Bader_charge_in_r²SCAN_e": 1.56, "against": "the line of Mg_Ga(-1) in the same crystal", "shift_eV": {"r²SCAN": 0.65, "HSE06": 0.69, "PBEsol": 0.58}, "agreement_between_methods": "The three methods agree on the sign. They span 0.11 eV, or 17% of their mean size.", "parts_in_r²SCAN_eV": {"initial_state": 0.7, "screening": -0.05}, "alignment_and_images_included_in_r²SCAN_eV": -0.25, "reference_sites_in_r²SCAN": [{"neighbours": "4 P at 2.46 Å", "Bader_charge_e": 1.55}]}, {"line": "P 2p", "atom": "P2", "which": "the P whose bonds the defect changes most, or one of several such, which is on or near a site of its own, 1.8 Å from the nearest part of the defect", "neighbours_in_r²SCAN": "2 Ga at 2.40 to 2.41 Å, 1 P at 2.42 Å and 1 Mg at 2.69 Å", "Bader_charge_in_r²SCAN_e": -0.69, "against": "the line of P in the perfect crystal", "note": "With the hole the far atoms feel only part of the charge that they do of a hole in the perfect crystal (74% in r²SCAN and 65% in PBEsol). So some charge may have fallen towards that hole, or another final state may lie close by, and this shift is less sure.", "shift_eV": {"r²SCAN": -0.35, "HSE06": -0.26, "PBEsol": -0.39}, "agreement_between_methods": "The three methods agree on the sign. They span 0.13 eV, or 39% of their mean size.", "parts_in_r²SCAN_eV": {"initial_state": -0.11, "screening": -0.24}, "alignment_and_images_included_in_r²SCAN_eV": -0.47, "reference_sites_in_r²SCAN": [{"neighbours": "4 Ga at 2.36 Å", "Bader_charge_e": -0.8}]}, {"line": "Ga 2p", "atom": "Ga9", "which": "the Ga whose bonds the defect changes most, or one of several such, which is on or near a site of its own, 3.6 Å from the nearest part of the defect", "neighbours_in_r²SCAN": "4 P at 2.35 to 2.66 Å", "Bader_charge_in_r²SCAN_e": 0.78, "against": "the line of Ga in the perfect crystal", "shift_eV": {"r²SCAN": -0.19, "HSE06": -0.11, "PBEsol": -0.24}, "agreement_between_methods": "The three methods agree on the sign. They span 0.13 eV, or 72% of their mean size.", "parts_in_r²SCAN_eV": {"initial_state": -0.11, "screening": -0.08}, "alignment_and_images_included_in_r²SCAN_eV": -0.45, "reference_sites_in_r²SCAN": [{"neighbours": "4 P at 2.36 Å", "Bader_charge_e": 0.8}]}], "structure_in_r²SCAN": {"shape": "One Mg lies 0.46 Å from a 4-fold site of Ga, with 4 P at 2.47 to 2.69 Å. A 4-fold site of Ga is empty, 3.39 Å from the Mg. Of the host's other atoms, these have drawn together: P–P from 3.86 to 2.42 Å.", "largest_force_eV_per_Å": 0.02, "triplet_above_the_closed_shell_at_this_structure_and_k_point_eV": 0.94, "references": {"Mg_Ga(-1)": "One Mg lies on a 4-fold site of Ga, with 4 P at 2.46 Å."}, "primitive_cell_Å": ["2.7260 -2.7260 0.0000", "-2.7260 0.0000 -2.7260", "2.7260 2.7260 0.0000"], "supercell_matrix": [[-3, -6, -3], [-3, 0, 3], [-3, 0, -3]], "nearest_image_Å": 16.4}, "run_times": ["r²SCAN relaxation in VASP, with core levels and a triplet's single point, 2 runs (215 to 216 atoms): 1,134 to 1,758 s each on 16 vCPUs (AMD EPYC).", "r²SCAN relaxation of the perfect cell in VASP, with core levels (216 atoms): 505 s on 16 vCPUs (AMD EPYC).", "r²SCAN single point in VASP, and its Bader charges in critic2, 3 runs (215 to 216 atoms): 801 to 923 s each on 16 vCPUs (AMD EPYC, Intel Xeon).", "r²SCAN single points without a core hole and with each, in VASP, from a semilocal warm-up, 5 runs (215 to 216 atoms): 857 to 1,418 s each on 16 vCPUs (AMD EPYC, Intel Xeon).", "HSE06 single point without a core hole, in VASP, from a semilocal warm-up, 5 runs (215 to 216 atoms): 1,818 to 2,271 s each on 16 vCPUs (AMD EPYC, Intel Xeon).", "HSE06 single point with a core hole, in VASP, from a semilocal warm-up, 6 runs (215 to 216 atoms): 1,645 to 2,580 s each on 16 vCPUs (AMD EPYC, Intel Xeon).", "PBEsol single points without a core hole and with each, in VASP, from a semilocal warm-up, 5 runs (215 to 216 atoms): 366 to 711 s each on 16 vCPUs (AMD EPYC, Intel Xeon).", "PBEsol single point without a core hole, in VASP, from a semilocal warm-up (216 atoms): 176 s on 16 vCPUs (Intel Xeon)."]}